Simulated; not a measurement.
{"formula": "MgNiP4O12", "space_group": "C2/c", "property": "relaxed structure and formation energy", "method": {"name": "r²SCAN+U (U = 2.4 eV on Ni)", "program": "dft", "known_error": "On oxides and halides with a U in our tests, it missed measured formation enthalpies by 0.03 eV per atom and volumes by 1% on average. Its competing phases and elements may have used any of our builds. Put on one zero, their energies agreed within 0.13 meV per atom in nine of ten, but about one magnetic run in fifty ended in another state."}, "notes": ["A learned potential took the relaxation's first steps, and DFT finished it. No distortion of lower symmetry was looked for, except any that an order of spins or orbitals brings, so the crystal may be unstable against one.", "The hull is built from a list of measured and predicted phases of these elements, in the same method. Most of those were relaxed by a learned potential and then loosely by DFT, which in a few left the potential's cell as it was.", "The energies of the metals with a U, and of O₂, F₂ and Cl₂, each have a shift that is fitted to measured formation enthalpies.", "A label such as P1 counts that element's sites, in the structure's order.", "The formation energy is relative to hcp Mg, Ni's fitted energy, black P (measured enthalpies usually start from red P or else from white P, which lies higher) and O₂'s fitted energy.", "Our list of phases has no other structure of this formula, so none was compared.", "The relaxed crystal is itself among the listed phases, one from the Materials Project.", "In our tests on oxides of divalent Mn or Ni, the gap in r²SCAN with a U was mostly too narrow, by up to 1.8 eV.", "r²SCAN+U can choose the wrong magnetic order, or give one to a crystal that really has none."], "structure": {"cell": {"a": 11.687, "b": 8.248, "c": 9.934, "beta": 118.73}, "sites": [["Mg", "4e", 0, 0.554, 0.25], ["Ni", "4c", 0.25, 0.25, 0], ["P", "8f", 0.0093, 0.2382, 0.4774], ["P", "8f", 0.197, 0.0091, 0.6973], ["O", "8f", 0.0293, 0.3811, 0.4035], ["O", "8f", 0.049, 0.2581, 0.9169], ["O", "8f", 0.0745, 0.1064, 0.1507], ["O", "8f", 0.1458, 0.1469, 0.5682], ["O", "8f", 0.2009, 0.4175, 0.8233], ["O", "8f", 0.2341, 0.076, 0.8499]], "relaxed_in": "r²SCAN+U (U = 2.4 eV on Ni)", "before_relaxation": {"source": "a calculated one from the Materials Project", "space_group": "C2/c", "cell": {"a": 11.852, "b": 8.373, "c": 10.024, "beta": 118.42}, "sites": [["Mg", "4e", 0, 0.5473, 0.25], ["Ni", "4c", 0.25, 0.25, 0], ["P", "8f", 0.009, 0.2402, 0.4791], ["P", "8f", 0.1962, 0.0103, 0.6974], ["O", "8f", 0.0315, 0.3802, 0.4053], ["O", "8f", 0.0498, 0.2646, 0.9165], ["O", "8f", 0.0762, 0.1071, 0.1514], ["O", "8f", 0.1434, 0.148, 0.5691], ["O", "8f", 0.2021, 0.4216, 0.8248], ["O", "8f", 0.2316, 0.0764, 0.8491]]}}, "values": {"formation_energy_eV_per_atom": -2.457, "energy_above_hull_meV_per_atom": 0, "band_gap_eV": 4.89, "gap_is_direct": true, "least_direct_gap_eV": 4.89, "density_g_per_cm3": 3.16, "volume_Å3_per_atom": 11.66, "magnetic_order": "antiferromagnetic", "kind_of_order_is_decided_in_this_method": true, "net_moment_μB_per_formula_unit": 0.0, "dimensions_of_bonding": 3, "is_polar": false, "nearest_neighbours_Å": {"P–O": 1.47, "Mg–O": 1.99, "Ni–O": 2.01}, "neighbours": {"Mg": "6 O (2 at 1.99, 2 at 2.11 and 2 at 2.14 Å) [MgO₆ octahedron, angles 79 to 96°]", "Ni": "6 O (2 at 2.01, 2 at 2.08 and 2 at 2.09 Å) [NiO₆ octahedron, angles 81 to 99°]", "P1 and P2": "4 O at 1.47 to 1.60 Å", "O1": "1 P at 1.47 Å and 1 Mg at 1.99 Å", "O2 and O5": "1 P at 1.51 Å, 1 Ni at 2.08 to 2.09 Å and 1 Mg at 2.11 to 2.14 Å", "O3 and O4": "2 P at 1.59 to 1.60 Å (133 to 139° apart)", "O6": "1 P at 1.47 Å and 1 Ni at 2.01 Å (P–O–Ni 155°)"}, "shortest_distances_of_other_pairs_Å": {"Mg–Ni": 3.22}, "lowest_mixture_of_other_formulas": [{"formula": "MgP2O6", "space_group": "C2/c", "share_of_atoms": 0.5, "formation_energy_eV_per_atom": -2.693}, {"formula": "NiP2O6", "space_group": "C2/c", "share_of_atoms": 0.5, "formation_energy_eV_per_atom": -2.218, "structure_is_from": "our own calculations"}], "energy_above_that_mixture_meV_per_atom": -2}, "notes_on_the_results": {"notes": ["Through its 6 O, Mg shares edges with 2 Ni, and corners with 6 P. Through its 6 O, Ni shares edges with 2 Mg, and corners with 6 P. Through its 4 O, P1 shares corners with 2 Mg, 1 Ni and 2 P (P–O–P 133 to 139°). Through its 4 O, P2 shares corners with 1 Mg, 2 Ni and 2 P (P–O–P 133 to 139°).", "Occupations of the d shells' natural orbitals, out of 1 for each spin, with U = 2.4 eV on Ni: Ni, majority 1.00 × 4, 0.99 and minority 1.00 × 3, 0.11 × 2.", "The band gap is direct, at a point near k = (0.72, 0.11, −0.17). The valence bands are as high at Γ, to within 0.01 eV. The conduction bands are as low at the zone-boundary point k = (1, 0, −0.5), to within 0.01 eV. Here k is in the reciprocal axes of the conventional cell."]}, "run_times": {"relaxation_and_ground_state": ["The learned potential PET-OMat, first guess at the structure, which DFT may not use (36 atoms): 13 s on 4 vCPUs (AMD EPYC).", "r²SCAN+U single point, 11 runs (spin-polarised): from 11 s (36 atoms, 30 k-points, light settings) to 44 s (36 atoms, 100 k-points) on 16 vCPUs (AMD EPYC), summing to 3.7 min.", "r²SCAN+U single point (36 atoms, 30 k-points, light settings): 16 s on 4 vCPUs (AMD EPYC).", "r²SCAN+U relaxation (36 atoms, 30 k-points, spin-polarised, 6 steps): 33 s on 16 vCPUs (AMD EPYC).", "r²SCAN+U single point with band energies, 2 runs (36 atoms, 100 k-points, spin-polarised): 65 s (bands at 83 k-points) and 1.7 min (bands at 121 k-points) on 16 vCPUs (AMD EPYC).", "Together these used 1.9 vCPU-hours."]}}